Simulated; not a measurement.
{"formula": "BaCaZnSb2", "space_group": "Cmc2_1", "property": "orbital make-up of the electronic states", "method": {"name": "r²SCAN+rVV10, with Löwdin's projections of the states", "program": "our DFT code", "known_error": "In our tests on 61 crystals, our DFT code and VASP agreed within 0.05 eV on a centre and 1 point on a share nine times in ten, but another choice of orbitals often changes a share by 10 to 60% of itself, and typically moves a centre by 0.1 eV, or by 0.3 for an early metal's d and 0.7 for a metal's p."}, "notes": ["Our DFT code projects the states on free atoms' orbitals, made orthogonal by Löwdin's method, and our own script averages over energy, so counts and shares are approximate.", "A shell's centre is the mean energy of the middle 80% of its filled states, over all its element's atoms, and its marks are the means around their 10% and 90% points. Its count includes its share of the bonds, so a formally empty shell has one too.", "In our tests against measurement (in arXiv:1505.05245 and arXiv:2007.11150), r²SCAN put the d states of Zn and Cd 1.6 to 3.2 eV too high.", "Energies are from the valence-band top, and states are counted down to −17 eV. A shell may have gaps between its marks, so its centre is a mean and needn't be a level. Weight in a distant band can pull a mark far out, and the centre too.", "The shares of the highest filled and the lowest empty state are means over any states that are degenerate with them. Those within 0.3 eV can differ, since a flatter band nearby can outweigh that state.", "The rest of the states lies in shells that aren't named, such as most elements' outer s, or in no orbital, as between the atoms. Most metals' empty p shells aren't projected on, so their neighbours' counts and shares take in part of that weight.", "The empty d shells of Ba and Ca are projected on for the shares, and not for the counts.", "The d shells of Ba and Ca are wide enough to take in part of the neighbours' states, so their weight in the filled states can be too high.", "These states are calculated without spin–orbit coupling, which would split Ba 5p and Sb 5p.", "The remaining notes are on the crystal's structure and ground state.", "With spin–orbit coupling a gap in r²SCAN+rVV10 is usually too narrow, so it needn't be nearer the real one than the gap without."], "caution": "The crystal's structure or ground state is in some doubt; see the notes after the results.", "structure": {"cell": {"a": 4.639, "b": 18.239, "c": 7.35}, "sites": [["Ba", "4a", 0, 0.2018, 0], ["Ca", "4a", 0, 0.0165, 0.2797], ["Zn", "4a", 0, 0.4121, 0.1242], ["Sb", "4a", 0, 0.1572, 0.5261], ["Sb", "4a", 0, 0.4409, 0.5009]], "relaxed_in": "r²SCAN+rVV10", "starting_structure": "a guess, made by putting other elements into another crystal's structure, and relaxing or resizing it with learned potentials"}, "values": {"filled_shells": {"Ba 5p": {"electrons_per_atom": 6.0, "centre_eV": -13.9, "lower_mark_eV": -14.0, "upper_mark_eV": -13.7}, "Zn 3d": {"electrons_per_atom": 10.0, "centre_eV": -7.37, "lower_mark_eV": -7.5, "upper_mark_eV": -7.2}, "Sb 5s": {"electrons_per_atom": 1.8, "centre_eV": -9.03, "lower_mark_eV": -9.7, "upper_mark_eV": -6.3}, "Sb 5p": {"electrons_per_atom": 4.8, "centre_eV": -1.99, "lower_mark_eV": -4.1, "upper_mark_eV": -0.9}}, "shares_within_0.3_eV_of_the_valence_band_top_percent": {"Sb 5p": 82, "Ba 5d": 7, "Ca 3d": 6, "Zn 3d": 1, "the rest": 4}, "shares_within_0.3_eV_of_the_conduction_band_bottom_percent": {"Ba 5d": 40, "Ca 3d": 25, "Sb 5p": 12, "Sb 5s": 1, "the rest": 21}, "shares_of_the_highest_filled_state_percent": {"Sb 5p": 78, "Ca 3d": 9, "Ba 5d": 4, "Zn 3d": 1, "Sb 5s": 1, "the rest": 7}, "shares_of_the_lowest_empty_state_percent": {"Ba 5d": 41, "Ca 3d": 27, "Sb 5p": 10, "Sb 5s": 1, "Zn 3d": 1, "the rest": 21}}, "ground_state": {"method": "r²SCAN+rVV10", "program": "our DFT code", "energy_above_hull_meV_per_atom": 0, "magnetic_order": "none"}, "notes_on_the_results": {"notes": ["The highest energy at which Ba 5p holds most of the states is −13.75 eV, and the next band begins 3.55 eV above that.", "The remaining notes are on the crystal's structure and ground state.", "In r²SCAN+rVV10, a gap as narrow as this crystal's is often half the real one, or less."]}, "run_times": {"this_property": ["Our DFT code, r²SCAN+rVV10 single point with density of states, 2 runs (10 atoms, 196 k-points, 1,352-point k-mesh for the density of states): 75 to 86 s each on 16 vCPUs (AMD EPYC).", "Of these, the runs added for the analysis of the shells (methods run: r²SCAN+rVV10) used 20 vCPU-minutes.", "Of these, the runs added for the analysis of the band edges (methods run: r²SCAN+rVV10) used 23 vCPU-minutes.", "A calculation may also rest on runs that weren't added for it."]}}